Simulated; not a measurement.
{"formula": "La3Pd4Sb4", "space_group": "Immm", "property": "orbital make-up of the electronic states", "method": {"name": "r²SCAN, with Löwdin's projections of the states", "program": "our DFT code", "known_error": "In our tests on 61 crystals, our DFT code and VASP agreed within 0.05 eV on a centre and 1 point on a share nine times in ten, but another choice of orbitals often changes a share by 10 to 60% of itself, and typically moves a centre by 0.1 eV, or by 0.3 for an early metal's d and 0.7 for a metal's p."}, "notes": ["Our DFT code projects the states on free atoms' orbitals, made orthogonal by Löwdin's method, and our own script averages over energy, so counts and shares are approximate.", "A shell's centre is the mean energy of the middle 80% of its filled states, over all its element's atoms, and its marks are the means around their 10% and 90% points. Its count includes its share of the bonds, so a formally empty shell has one too.", "Energies are from the Fermi level, and states are counted down to −12 eV, or −17 for La 5d, Sb 5s and Sb 5p. A shell may have gaps between its marks, so its centre is a mean and needn't be a level. Weight in a distant band can pull a mark far out, and the centre too.", "Densities of states are of both spins, and are converged to about 5%, except beside narrow peaks and in dips. Those at the Fermi level are averaged over about 0.1 eV, so beside a steep edge they take in its tail.", "The rest of the states lies in shells that aren't named, such as most elements' outer s, or in no orbital, as between the atoms. Most metals' empty p shells aren't projected on, so their neighbours' counts and shares take in part of that weight.", "The d shell of La is wide enough to take in part of the neighbours' states, so its weight in the filled states and at the Fermi level can be too high.", "The f shell of La is empty in the free atom, so its count is mixed in from other states, and its weight in the filled states and at the Fermi level depends much on the projection.", "These states are calculated without spin–orbit coupling, which would split Sb 5p."], "values": {"filled_shells": {"La 5d": {"electrons_per_atom": 2.1, "centre_eV": -2.39, "lower_mark_eV": null, "upper_mark_eV": -0.3}, "La 4f": {"electrons_per_atom": 0.2, "centre_eV": -1.87, "lower_mark_eV": -4.8, "upper_mark_eV": -0.2}, "Pd 4d": {"electrons_per_atom": 9.4, "centre_eV": -3.23, "lower_mark_eV": -4.7, "upper_mark_eV": -1.7}, "Sb 5s": {"electrons_per_atom": 1.5, "centre_eV": -9.99, "lower_mark_eV": -11.0, "upper_mark_eV": -5.8}, "Sb 5p": {"electrons_per_atom": 3.5, "centre_eV": -3.26, "lower_mark_eV": -5.2, "upper_mark_eV": -0.8}}, "states_at_the_fermi_level_per_eV_per_atom": 0.37, "mean_states_per_eV_per_atom_in_ranges_from_the_fermi_level": {"−1.5 to 0 eV": 0.57, "−0.3 to 0 eV": 0.48, "0 to 0.3 eV": 0.31, "0 to 1.5 eV": 0.5}, "shares_at_the_fermi_level_percent": {"La 5d": 42, "Sb 5p": 23, "Pd 4d": 20, "La 4f": 5, "Sb 5s": 1, "the rest": 9}, "states_at_the_fermi_level_per_eV_per_atom_of_its_element": {"La 5d": 0.57, "La 4f": 0.063, "Pd 4d": 0.21, "Sb 5s": 0.013, "Sb 5p": 0.24}}, "structure": {"cell": {"a": 4.412, "b": 4.628, "c": 26.568}, "sites": [["La", "2a", 0, 0, 0], ["La", "4j", 0.5, 0, 0.3454], ["Pd", "4i", 0, 0, 0.2529], ["Pd", "4j", 0.5, 0, 0.0957], ["Sb", "4i", 0, 0, 0.4458], ["Sb", "4j", 0.5, 0, 0.1942]], "relaxed_in": "r²SCAN", "starting_structure": "a calculated one from the Alexandria database"}, "ground_state": {"method": "r²SCAN", "program": "our DFT code", "energy_above_hull_meV_per_atom": 39, "magnetic_order": "none"}, "notes_on_the_results": {"notes": ["Part of La 5d lies far down, among the s bands, which pull its lower mark down to −7.1 eV, so that isn't given as a value.", "Within 1.5 eV of the Fermi level the density of states, per eV and atom and averaged over about 0.1 eV, is highest (1.39) at the upper end of that range. Within 1.5 eV of the Fermi level it is lowest (0.30) at +0.20 eV."]}, "run_times": {"this_property": ["Our DFT code, r²SCAN single point with density of states (11 atoms, 8×8×8 k-mesh, 15×15×15 k-mesh for the density of states): 79 s on 16 vCPUs (AMD EPYC)."]}}